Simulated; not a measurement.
{"film": "amorphous In–Zn oxide (In:Zn = 2:1)", "defect": "one added H", "method": "Plane-wave PAW DFT in VASP 6.6.1, with the potentials In_d, Ga_d_GW, Zn, O and H, at 450 eV, in a periodic amorphous cell of about 72 metal atoms, made self-consistent at the one k-point (¼, ¼, ¼). Each run begins with a rough one in PBEsol, which in a charged cell gives a BRMIX warning, as it starts from neutral atoms. Every run is a single point at a structure that r²SCAN relaxed in our DFT code, in a cell that a learned potential had quenched. A defect's structure is a minimum from a search about one site. It needn't be the lowest there, nor its charge the stable one. The cell has one defect for about 100 O, and a uniform background cancels any charge. Its O are matched to the perfect film's by the least movement, which also names any vacant site, and a distance from the defect is from the nearest of that site and its H. r²SCAN and LAK are meta-GGAs, and HSE06 is a screened hybrid. A quadrupole coupling, as NMR sees it, is C_Q = eQV_zz/h, where V_zz is the largest principal value in size of the electric field gradient at the nucleus, with the atoms at rest and no spin. η is that tensor's asymmetry, from 0 to 1, and near 1 the sign of C_Q means little. Q is 2.85783 for ²H, −25.58 for ¹⁷O, 772 for ¹¹⁵In, 107 for ⁷¹Ga and 122 for ⁶⁷Zn, in mb (Pyykkö, Mol. Phys. 116, 1328, 2018), the last good to 8%. The cores are frozen, so their polarisation is left out. The atoms described are any H, any hydroxyl's O, the nearest metal to any H on metal and, where electrons are trapped, the nearby metal or pair of metals whose spheres gain most s electrons in r²SCAN. Beside an H, those must also match the metals that hold the electrons in our DFT code. If that leaves no O or no metal, the most changed one is added, which is that within 4 Å whose 1s level the defect moves most, up or down. In, Ga and Zn count as bonded to O within 2.65, 2.35 and 2.5 Å, and to H within 2.45, 2.2 and 2.25, and H to O within 1.3.", "film's_making": "The film is modelled by 8 cubic, periodic and stoichiometric cells of 168 atoms, with no surface and no hydrogen of their own. A learned potential cooled each from a melt, at 30 K/ps from 1,900 to 700 K, at no pressure. Most compositions were cooled more slowly, but those like this one then tend to crystallise. r²SCAN relaxed the cells to zero pressure, though a cube keeps a shear stress of about 1 GPa, and aged them: it put a vacancy (neutral, and +2) or a proton at each O, or a hydride beside each metal atom, relaxed, undid that and relaxed again, and kept any form that was over 0.04 eV lower with no O–O or metal–metal bond. A wider search can still find lower ones. A sputtered or ALD film isn't made so, and its structure may differ.", "known_errors": "Against PySCF's r²SCAN with all electrons in 11 small molecules, the gradients at In, Ga and Zn were on average 10 to 12% too small with the usual potentials, and 2 to 4% with semicore ones, which free the next s and p shells. With either they were about 4% too small at O, and 3% too large at H. In four cells of amorphous InGaZnO₄, semicore potentials raised In's by 10%, Ga's by 9% and Zn's by 4%. No value here is corrected for that. In five defects' cells with the usual potentials, a cutoff of 600 eV or four k-points moved an element's in r²SCAN by under 1% on average. No larger cell was tried, and no second code has repeated a film.", "lab_check": "Against seven measured couplings of Zn, Ga and O in crystalline oxides and hydroxides, r²SCAN's median miss was 20%, which misses our bar of 15%, LAK's 20% and HSE06's 18%. r²SCAN's were 20 to 26% too small at three Ga, 43% at the one Zn, and up to 17% too large at three O. With semicore potentials, which we tried afterwards, its median miss was 18%. We found none at In or H, or in a film.", "series": "Quadrupole couplings: added H atoms in amorphous In–Zn oxide (In:Zn = 2:1)", "cell": {"name": "cell 8, site 73", "atoms_with_no_defect": "In48 Zn24 O96", "side_Å": 13.08, "film's_density_g/cm³": 6.48}, "charge": "−1", "hydrogen_is": "H on metal", "atoms_within_4_Å_of_the_defect_or_described_below,_by_their_numbers_in_this_cell,_xyz_in_Å": "H 168: 0.00 0.00 0.00; Zn 54: -1.89 0.26 -0.47; In 45: 0.45 1.20 1.51; Zn 58: 1.71 -0.52 -0.95; Zn 55: -0.53 -2.05 -0.95; O 82: -1.66 1.54 0.98; O 149: 2.39 0.55 0.65; O 73: 1.22 -2.25 -0.13; O 115: -1.97 -1.65 0.43; O 108: -1.28 -0.71 -2.16; O 100: 1.44 1.05 -2.12; O 143: 0.76 2.89 0.25; O 159: -0.18 -0.12 3.09; Zn 62: -1.49 -1.43 2.36; In 11: -0.38 0.99 -3.15; O 118: -1.70 2.16 -2.00; In 19: 2.56 2.25 -0.76; In 2: -1.23 3.38 -0.43; Zn 64: 1.00 -3.19 1.64; O 153: -3.79 0.07 -1.20; O 107: 2.90 -1.26 -2.44", "about_this_form": ["In r²SCAN this form's highest filled level lies over the conduction edge or within 0.3 eV of it, so in a larger cell the band may take its electrons.", "This form came from a search for H on metal, which usually isn't the lowest at this charge: in r²SCAN a hydroxyl beside a metal–metal bond is often lower."], "nuclei": [{"nucleus": "²H of atom 168", "is": "an H on metal", "neighbours_(and_how_many_O_each_metal_has)": "Zn at 1.97 Å (5 O), In at 1.98 Å (5 O), Zn at 2.03 Å (4 O); nearest O at 2.47 and 2.54 Å", "C_Q_MHz": {"r²SCAN": -0.029, "LAK": -0.03, "HSE06": -0.03}, "η": {"r²SCAN": 0.58, "LAK": 0.56, "HSE06": 0.52}}, {"nucleus": "¹⁷O of atom 82", "is": "the most changed O within 4 Å", "neighbours_(and_how_many_O_each_metal_has)": "Zn at 1.95 Å (5 O), In at 2.10 Å (6 O), In at 2.20 Å (5 O), In at 2.36 Å (6 O)", "from_the_defect_Å": 2.47, "in_the_perfect_film": "Zn at 1.91 Å (5 O), In at 2.16 Å (6 O), In at 2.19 Å (6 O), In at 2.37 Å (6 O)", "moved_from_there_Å": 0.19, "in_the_perfect_film_in_r²SCAN": {"C_Q_MHz": 2.82, "η": 0.43}, "C_Q_MHz": {"r²SCAN": 2.33, "LAK": 2.17, "HSE06": 2.36}, "η": {"r²SCAN": 0.8, "LAK": 0.75, "HSE06": 0.82}}, {"nucleus": "⁶⁷Zn of atom 54", "is": "the nearest metal to an H on metal", "neighbours": "O at 1.95, 2.04, 2.05, 2.11 and 2.45 Å; H at 1.97 Å; nearest metal Zn at 2.72 Å", "from_the_defect_Å": 1.97, "in_the_perfect_film": "O at 1.91, 2.01, 2.01, 2.10 and 2.36 Å; nearest metal Zn at 2.82 Å", "moved_from_there_Å": 0.15, "in_the_perfect_film_in_r²SCAN": {"C_Q_MHz": -22.7, "η": 0.25}, "C_Q_MHz": {"r²SCAN": -20.1, "LAK": -20.6, "HSE06": -20.7}, "η": {"r²SCAN": 0.58, "LAK": 0.61, "HSE06": 0.62}}], "other_atoms_within_4_Å": {"columns": "the atom (and its neighbours), its distance from the defect in Å, C_Q in MHz in the perfect film in r²SCAN, the same here in r²SCAN, LAK and HSE06, and η here in r²SCAN", "rows": ["In 45 (5 O and 1 H, was 6 O) 1.98 214 -154 -150 -159 0.81", "Zn 58 (4 O and 1 H, was 4 O) 2.03 32.7 26.5 27.1 27.0 0.65", "Zn 55 (4 O) 2.32 35.7 34.2 34.9 34.3 0.47", "O 149 (In3Zn) 2.54 2.23 -2.77 -2.66 -2.96 0.71", "O 73 (InZn3) 2.56 1.94 1.65 1.58 1.65 0.69", "O 115 (InZn3) 2.60 2.47 2.70 2.71 2.72 0.28", "O 108 (In2Zn2) 2.61 2.19 2.44 2.29 2.62 0.25", "O 100 (In2Zn) 2.77 4.83 4.39 4.08 4.56 0.83", "O 143 (In4) 3.00 1.63 2.00 1.92 2.08 0.72", "O 159 (In3Zn) 3.10 1.83 1.71 1.67 1.66 0.78", "Zn 62 (4 O) 3.14 11.0 10.3 10.7 10.5 0.90", "In 11 (6 O) 3.32 -89 -104 -103 -109 0.68", "O 118 (In3Zn) 3.40 3.10 3.66 3.37 3.89 0.21", "In 19 (6 O) 3.49 -125 -134 -132 -142 0.94", "In 2 (6 O) 3.63 -297 -283 -284 -295 0.26", "Zn 64 (4 O) 3.72 -19.7 20.8 21.1 21.0 0.77", "O 153 (In2Zn2) 3.97 2.62 2.73 2.66 2.81 0.89", "O 107 (In2Zn2) 4.00 1.79 1.84 1.74 1.99 0.95"]}, "run_times": ["r²SCAN ground state, with core levels and field gradients, in VASP, 2 runs (168 to 169 atoms): 753 to 1,350 s each on 16 vCPUs (AMD EPYC, Intel Xeon).", "LAK ground state, with core levels and field gradients, in VASP (169 atoms): 548 s on 16 vCPUs (Intel Xeon).", "HSE06 ground state, with core levels and field gradients, in VASP (169 atoms): 2,666 s on 16 vCPUs (AMD EPYC)."]}